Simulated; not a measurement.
{"formula": "Cr5Al8", "space_group": "R3m", "property": "orbital make-up of the electronic states", "method": {"name": "r²SCAN, with Löwdin's projections of the states", "program": "our DFT code", "known_error": "In our tests on 61 crystals, our DFT code and VASP agreed within 0.05 eV on a centre and 1 point on a share nine times in ten, but another choice of orbitals often changes a share by 10 to 60% of itself, and typically moves a centre by 0.1 eV, or by 0.3 for an early metal's d and 0.7 for a metal's p."}, "notes": ["Our DFT code projects the states on free atoms' orbitals, made orthogonal by Löwdin's method, and our own script averages over energy, so counts and shares are approximate.", "A shell's centre is the mean energy of the middle 80% of its filled states, over all its element's atoms, and its marks are the means around their 10% and 90% points. Its count includes its share of the bonds, so a formally empty shell has one too.", "Energies are from the Fermi level, and states are counted down to −17 eV. A shell may have gaps between its marks, so its centre is a mean and needn't be a level. Weight in a distant band can pull a mark far out, and the centre too.", "Densities of states are of both spins, and are converged to about 5%, except beside narrow peaks and in dips. Those at the Fermi level are averaged over about 0.1 eV, so beside a steep edge they take in its tail.", "The rest of the states lies in shells that aren't named, such as most elements' outer s, or in no orbital, as between the atoms. Most metals' empty p shells aren't projected on, so their neighbours' counts and shares take in part of that weight.", "The remaining notes are on the crystal's structure and ground state.", "r²SCAN puts the magnetic metals Cr, Fe and Co too low in energy beside many of their compounds, so one that has been made can seem unstable, most of all where that element is among its competing phases.", "r²SCAN can give a metal moments that are too large, or that the real one lacks, and can choose the wrong order.", "r²SCAN's large moments on Cr made several metals' volumes over 5% too large in our tests."], "values": {"filled_shells": {"Cr 3d": {"electrons_per_atom": 5.2, "centre_eV": -2.25, "lower_mark_eV": -4.1, "upper_mark_eV": -0.8}, "Al 3p": {"electrons_per_atom": 2.2, "centre_eV": -4.02, "lower_mark_eV": -8.1, "upper_mark_eV": -1.0}}, "states_at_the_fermi_level_per_eV_per_atom": 0.28, "mean_states_per_eV_per_atom_in_ranges_from_the_fermi_level": {"−1.5 to 0 eV": 0.54, "−0.3 to 0 eV": 0.33, "0 to 0.3 eV": 0.52, "0 to 1.5 eV": 0.65}, "shares_at_the_fermi_level_percent": {"Cr 3d": 56, "Al 3p": 29, "the rest": 15}, "states_at_the_fermi_level_per_eV_per_atom_of_its_element": {"Cr 3d": 0.41, "Al 3p": 0.13}}, "structure": {"cell": {"a": 13, "c": 7.945}, "sites": [["Cr", "3a", 0, 0, 0], ["Cr", "9b", 0.074, 0.926, 0.7441], ["Cr", "9b", 0.1172, 0.8828, 0.0646], ["Cr", "9b", 0.2186, 0.7814, 0.5845], ["Al", "3a", 0, 0, 0.4977], ["Al", "9b", 0.1169, 0.8831, 0.4292], ["Al", "9b", 0.2157, 0.7843, 0.244], ["Al", "9b", 0.2527, 0.7473, 0.9033], ["Al", "18c", 0.0074, 0.3786, 0.4702]], "relaxed_in": "r²SCAN", "starting_structure": "a measured one from the Crystallography Open Database"}, "ground_state": {"method": "r²SCAN", "program": "our DFT code", "energy_above_hull_meV_per_atom": 165, "magnetic_order": "ferrimagnetic"}, "notes_on_the_results": {"notes": ["Within 1.5 eV of the Fermi level the density of states, per eV and atom and averaged over about 0.1 eV, is highest (0.85) at +1.05 eV. Within 1.5 eV of the Fermi level it is lowest (0.26) at −0.05 eV."]}, "run_times": {"this_property": ["Our DFT code, r²SCAN single point with density of states (26 atoms, 6×6×6 k-mesh, 10×10×10 k-mesh for the density of states, spin-polarised): 4.2 min on 16 vCPUs (Intel Xeon)."]}}